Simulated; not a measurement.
{"formula": "C16H12CoO6", "space_group": "P2_1/c", "property": "magnetic ground state among collinear orders", "method": {"name": "r²SCAN+rVV10", "program": "dft", "known_error": "On insulators without a U in our tests, it told rightly whether a magnet has a net moment or is an antiferromagnet in 124 of 135, missed measured ordered moments by 0.4 μB on average, and gave an order to 9 of 22 that really have none. Its competing phases and elements may have used any of our builds. Put on one zero, their energies agreed within 0.13 meV per atom in nine of ten, but about one magnetic run in fifty ended in another state."}, "notes": ["The moments are spins alone, and a site's is that within a sphere whose radius is about 0.4 of its atom's shortest bond.", "A label such as O1 counts that element's sites, in the structure's order.", "Without a U, the gap in r²SCAN+rVV10 of a compound with moments on an open d shell can be several times too narrow."], "caution": "Some of these results are doubtful; see the notes after them.", "structure": {"cell": {"a": 11.844, "b": 6.478, "c": 8.604, "beta": 95.05}, "sites": [["Co", "2a", 0, 0, 0], ["H", "4e", 0.0817, 0.0641, 0.4666], ["H", "4e", 0.1815, 0.1552, 0.6188], ["H", "4e", 0.229, 0.0563, 0.4407], ["H", "4e", 0.3124, 0.6063, 0.7263], ["H", "4e", 0.3569, 0.2356, 0.0452], ["H", "4e", 0.4997, 0.6945, 0.8476], ["C", "4e", 0.1137, 0.7166, 0.2508], ["C", "4e", 0.1625, 0.1413, 0.493], ["C", "4e", 0.2267, 0.6419, 0.3215], ["C", "4e", 0.2421, 0.0395, 0.9103], ["C", "4e", 0.3229, 0.7577, 0.2993], ["C", "4e", 0.3488, 0.096, 0.9766], ["C", "4e", 0.4293, 0.7055, 0.3677], ["C", "4e", 0.4442, 0.5281, 0.4603], ["O", "4e", 0.0239, 0.6738, 0.3119], ["O", "4e", 0.1168, 0.6744, 0.6293], ["O", "4e", 0.1485, 0.1577, 0.9243]], "relaxed_in": "r²SCAN+rVV10", "starting_structure": "a measured one from the Crystallography Open Database"}, "values": {"magnetic_order": "antiferromagnetic", "kind_of_order_is_decided_in_this_method": false, "net_moment_μB_per_formula_unit": 0.0, "site_moments_μB": {"Co": [2.55, -2.55], "O1": [0.03, -0.03]}, "list_of_orders": [{"order": "spins opposed in none of the Co–Co pairs at 5.36 Å, none at 6.53 Å and all at 11.86 Å", "energy_meV_per_magnetic_atom": 0.0}, {"order": "parallel spins", "energy_meV_per_magnetic_atom": 0}, {"order": "spins opposed in half of the Co–Co pairs at 5.36 Å, all at 6.53 Å and all at 11.86 Å", "energy_meV_per_magnetic_atom": 0.8}, {"order": "spins opposed in half of the Co–Co pairs at 5.36 Å, all at 6.53 Å and none at 11.86 Å", "energy_meV_per_magnetic_atom": 0.8}, {"order": "spins opposed in all of the Co–Co pairs at 5.36 Å, none at 6.53 Å and all at 11.86 Å", "energy_meV_per_magnetic_atom": 1.4}, {"order": "the ground state's order (spins opposed in all of the Co–Co pairs at 5.36 Å, none at 6.53 Å and none at 11.86 Å)", "energy_meV_per_magnetic_atom": 1.5}]}, "ground_state": {"method": "r²SCAN+rVV10", "program": "dft", "energy_above_hull_meV_per_atom": 219}, "notes_on_the_results": {"notes": ["The lowest orders lie so close that the rougher and the final runs rank them differently, so the kind of order isn't decided.", "By their coarse meshes of k-points, the list's energies can be several meV off.", "Spins are opposed in all of the Co–Co pairs at 5.38 Å and in none at 6.48 Å. The spins form alternating (001) layers, 4.3 Å apart.", "This is the lowest state found from nine collinear starts. The list's distances and energies, per Co, are from rougher runs with fewer k-points, on the structure relaxed from parallel spins. With the two compared states relaxed and with the full k-points, this state lies 1.9 meV per Co below parallel spins. The order that is lowest in the list has no final run to set against this one, so the pattern of the opposed spins is in doubt. The list leaves out further states, from +0.9 up."]}}